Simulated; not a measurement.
{"material": "amorphous Co₂₅Cu₁₈.₈Nb₁₈.₈Ti₁₈.₈Zr₁₈.₈", "nominal_atomic_percent": {"Co": 25.0, "Cu": 18.8, "Nb": 18.8, "Ti": 18.8, "Zr": 18.8}, "how_its_cells_were_made": "The learned potential PET-OMat-S 1.0 cooled 6 melts of about 96 atoms (starting temperature 1700 to 1900 K) at 13 to 15 K/ps, with its pressure corrected to DFT's, to 45% of their starting temperature, and then to 300 K in a few ps. VASP, in r²SCAN at one k-point, with collinear spin from a ferromagnetic start, then relaxed each glass's atoms and volume at 0 K. So fast a quench leaves more disorder than a real glass has, and the composition may really crystallise or unmix.", "cell": "Number 5 of 5. One cell's values scatter about the glass's.", "atoms_in_the_cell": {"Co": 24, "Cu": 18, "Nb": 18, "Ti": 18, "Zr": 18}, "structure": {"method": "A learned potential's quench, relaxed in r²SCAN by VASP.", "cubic_cell_side_angstrom": 11.449, "positions_angstrom": {"Co": [[10.41, 7.97, 5.28], [9.88, 7.3, 2.82], [10.98, 0.44, 10.51], [7.88, 2.55, 1.02], [7.97, 3.71, 3.09], [11.32, 1.57, 6.2], [6.15, 1.86, 4.44], [2.25, 5.4, 1.42], [5.96, 9.9, 6.64], [9.44, 5.78, 10.67], [2.39, 7.82, 1.15], [8.96, 4.42, 6.64], [1.15, 8.03, 10.21], [2.09, 4.69, 7.9], [8.78, 0.05, 9.84], [0.65, 4.28, 11.31], [5.24, 10.32, 10.62], [6.53, 10.27, 1.68], [5.22, 2.64, 0.28], [9.81, 11.26, 3.21], [10.99, 3.66, 7.28], [2.48, 0.56, 1.77], [5.63, 8.23, 2.81], [7.55, 2.34, 9.92]], "Cu": [[3.22, 9.07, 10.5], [4.32, 3.49, 5.16], [4.95, 0.94, 2.17], [11.26, 3.82, 4.59], [9.91, 9.37, 1.36], [10.84, 11.04, 8.2], [2.6, 10.74, 3.93], [9.95, 2.27, 2.29], [5.46, 5.79, 9.84], [7.04, 6.38, 7.13], [3.75, 9.54, 5.74], [7.94, 8.41, 6.01], [3.27, 1.74, 3.84], [2.22, 4.04, 3.82], [2.87, 5.86, 5.48], [1.3, 10.54, 9.56], [5.41, 3.27, 9.44], [4.62, 4.98, 0.58]], "Nb": [[6.67, 4.68, 5.11], [9.54, 6.94, 7.5], [3.65, 2.02, 7.86], [7.84, 4.47, 8.73], [6.49, 2.71, 6.86], [7.42, 0.03, 5.78], [0.73, 6.38, 3.5], [1.53, 8.45, 5.49], [8.39, 7.36, 0.87], [4.48, 0.65, 5.88], [0.12, 6.87, 0.74], [9.28, 5.85, 4.63], [7.54, 9.71, 10.84], [0.35, 5.81, 6.27], [2.83, 3.8, 10.19], [2.69, 7.35, 7.84], [0.33, 8.59, 7.74], [9.53, 4.93, 1.75]], "Ti": [[4.05, 10.12, 1.31], [5.82, 3.32, 2.57], [0.46, 3.92, 2.11], [2.82, 6.48, 10.56], [9.44, 0.28, 0.78], [1.54, 0.04, 6.4], [6.97, 6.12, 2.79], [0.01, 9.21, 3.33], [7.83, 7.11, 9.69], [5.36, 10.49, 3.87], [6.56, 0.76, 0.14], [7.12, 4.6, 0.07], [1.87, 3.06, 6.09], [8.37, 9.78, 8.05], [3.13, 2.95, 1.48], [7.58, 0.79, 2.87], [3.11, 8.35, 3.25], [0.78, 1.74, 0.46]], "Zr": [[10.23, 10.57, 5.65], [0.88, 1.98, 8.85], [3.5, 10.39, 8.21], [4.14, 5.69, 3.13], [8.18, 9.15, 3.5], [6.16, 0.4, 8.65], [0.57, 1.06, 3.59], [3.48, 0.86, 10.75], [5.54, 8.33, 8.57], [9.09, 2.39, 4.91], [9.82, 3.05, 10.75], [5.36, 7.63, 0.43], [0.12, 5.62, 9.24], [10.24, 8.84, 10.12], [4.56, 5.08, 7.44], [1.07, 10.13, 0.7], [9.12, 1.63, 7.87], [5.42, 7.6, 5.27]]}}, "density": {"method": "The volume that VASP's r²SCAN gave after the learned potential's quench.", "known_error": "Against 31 measured amorphous metals it was 3% high on average, and its root-mean-square error in a change was 9%.", "g_per_cm3": 7.45}}